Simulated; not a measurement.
{"formula": "MnGa2Br2Cl6", "space_group": "C2/m", "property": "orbital make-up of the electronic states", "method": {"name": "r²SCAN+U+rVV10 (U = 1.7 eV on Mn), with Löwdin's projections of the states", "program": "our DFT code", "known_error": "In our tests on eleven compounds of Cr to Ni, VASP's U, which acts on other orbitals than our DFT code's, gave the d states 1 to 9 points more of the valence edge, in one made the lowest empty state another band's, and moved the d states' centre up by up to 0.4 eV and the anion's p down by up to 0.6 in the five where those were compared, while another choice of orbitals often changes a share by 10 to 60% of itself."}, "notes": ["Our DFT code projects the states on free atoms' orbitals, made orthogonal by Löwdin's method, and our own script averages over energy, so counts and shares are approximate.", "A shell's centre is the mean energy of the middle 80% of its filled states, over all its element's atoms, and its marks are the means around their 10% and 90% points. Its count includes its share of the bonds, so a formally empty shell has one too.", "The U lowers the filled states of the shell that it acts on and raises the empty ones, so these figures depend on its size.", "The shares of the highest filled and the lowest empty state are means over any states that are degenerate with them. Those within 0.3 eV can differ, since a flatter band nearby can outweigh that state.", "The rest of the states lies in shells that aren't named, such as most elements' outer s, or in no orbital, as between the atoms. Most metals' empty p shells aren't projected on, so their neighbours' counts and shares take in part of that weight.", "These states are calculated without spin–orbit coupling, which would split Br 4p.", "The remaining notes are on the crystal's structure and ground state.", "In our tests on five chlorides and bromides, the gap in r²SCAN with a U was up to 1.5 eV too narrow.", "r²SCAN+U+rVV10 can choose the wrong magnetic order, or give one to a crystal that really has none."], "caution": "The crystal's structure or ground state is in some doubt; see the notes after the results.", "values": {"filled_shells": {"Mn 3d": {"electrons_per_atom": 5.2, "centre_eV": -2.76, "lower_mark_eV": -4.0, "upper_mark_eV": -0.6}, "Ga 4s": {"electrons_per_atom": 0.9, "centre_eV": -7.87, "lower_mark_eV": -15.2, "upper_mark_eV": -4.8}, "Ga 4p": {"electrons_per_atom": 1.5, "centre_eV": null, "lower_mark_eV": null, "upper_mark_eV": -1.8}, "Br 4p": {"electrons_per_atom": 5.3, "centre_eV": -0.84, "lower_mark_eV": -3.1, "upper_mark_eV": -0.1}, "Cl 3p": {"electrons_per_atom": 5.4, "centre_eV": -2.26, "lower_mark_eV": -4.4, "upper_mark_eV": -0.9}}, "shares_within_0.3_eV_of_the_valence_band_top_percent": {"Br 4p": 66, "Cl 3p": 25, "Mn 3d": 8, "Ga 4p": 1, "the rest": 1}, "shares_within_0.3_eV_of_the_conduction_band_bottom_percent": {"Ga 4s": 36, "Mn 3d": 23, "Cl 3p": 15, "Br 4p": 10, "Ga 4p": 1, "the rest": 14}, "shares_of_the_highest_filled_state_percent": {"Cl 3p": 43, "Br 4p": 39, "Mn 3d": 18, "the rest": 1}, "shares_of_the_lowest_empty_state_percent": {"Ga 4s": 41, "Cl 3p": 16, "Br 4p": 11, "Mn 3d": 11, "Ga 4p": 1, "the rest": 20}}, "structure": {"cell": {"a": 12.009, "b": 8.458, "c": 5.953, "beta": 94.5}, "sites": [["Mn", "2a", 0, 0, 0], ["Ga", "4i", 0.1959, 0, 0.6346], ["Br", "4i", 0.3796, 0, 0.7546], ["Cl", "4i", 0.1806, 0, 0.2624], ["Cl", "8j", 0.0973, 0.199, 0.7608]], "relaxed_in": "r²SCAN+U+rVV10 (U = 1.7 eV on Mn)", "starting_structure": "a calculated one from the Open Quantum Materials Database"}, "ground_state": {"method": "r²SCAN+U+rVV10", "program": "our DFT code", "energy_above_hull_meV_per_atom": 1, "magnetic_order": "antiferromagnetic", "kind_of_order_is_decided_in_this_method": false}, "notes_on_the_results": {"notes": ["Part of Ga 4p lies far down, among the s bands, which pull its lower mark down to −15.2 eV, and can pull its centre too, which comes out at −7.11 eV, so neither is given as a value.", "Energies are from the valence-band top, and states are counted down to −12 eV, or −17 for Ga 4s, Ga 4p, Br 4p and Cl 3p. A shell may have gaps between its marks, so its centre is a mean and needn't be a level. Weight in a distant band can pull a mark far out, and the centre too.", "The remaining notes are on the crystal's structure and ground state.", "The magnetic order is undecided, since the lowest states are too close to rank with confidence.", "The gap depends on the order: in r²SCAN+U+rVV10 and on the same k-points, another state, with a net moment of 5.0 μB per formula unit, has a gap that is 0.09 eV narrower."]}, "run_times": {"this_property": ["Our DFT code, r²SCAN+U+rVV10 single point with density of states (22 atoms, 4×4×4 k-mesh, 8×8×8 k-mesh for the density of states, spin-polarised): 5.0 min on 16 vCPUs (Intel Xeon)."]}}